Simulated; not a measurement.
{"formula": "CdBr2", "space_group": "R-3m", "property": "quasiparticle band gap", "method": {"name": "G₀W₀ from r²SCAN, without phonons or spin–orbit coupling, but for the values that name the coupling", "program": "dft", "known_error": "In our tests on 44 semiconductors without heavy atoms, none an oxide, G₀W₀ from r²SCAN missed the measured band gap by 0.15 eV on average, and was more often too wide."}, "notes": ["For the gap with spin–orbit coupling, each band edge is moved as the coupling moves it in r²SCAN.", "Excitons absorb light below this gap: in our calculations on halides by 0.1 eV in a network with a narrow gap, as in PbI₂, and by 0.5 to 2.3 eV where the gap is wide or the complexes are separate, as in NaCl, LiF and Cs₂TiBr₆.", "The DFT code gives the quasiparticle levels, and our own scripts extrapolate them in plane waves and k-points and interpolate them onto a denser mesh of k-points.", "Coordinates of k are in the reciprocal axes of the conventional cell."], "structure": {"cell": {"a": 3.981, "c": 18.869}, "sites": [["Cd", "3a", 0, 0, 0], ["Br", "6c", 0, 0, 0.2503]], "relaxed_in": "r²SCAN+rVV10", "starting_structure": "a calculated one from the Materials Project"}, "values": {"band_gap_eV": 4.85, "gap_type": "indirect", "valence_top_at": "near k = (0.17, 0.18, 0.02)", "conduction_bottom_at": "Γ", "least_direct_gap_eV": 5.02, "least_direct_gap_at": "Γ", "numerical_error_eV": 0.06, "quasiparticle_weight_at_valence_top": 0.79, "quasiparticle_weight_at_conduction_bottom": 0.83, "gap_between_the_same_states_in_r²SCAN_eV": 3.45, "gap_between_the_same_states_with_bare_exchange_eV": 10.5, "band_gap_with_spin_orbit_eV": 4.73, "valence_top_with_spin_orbit_at": "zone-boundary point k = (0, 0, 1.5)", "least_direct_gap_with_spin_orbit_eV": 4.86}, "measured": ["Measured: band gap 4.5 eV.", "Measured: band gap 4.47 eV.", "Measured: optical gap 4.96 eV (lowest exciton absorption band)."], "ground_state": {"method": "r²SCAN+rVV10", "program": "dft", "energy_above_hull_meV_per_atom": 0, "band_gap_eV": 3.39, "magnetic_order": "none"}, "notes_on_the_results": {"notes": ["G₀W₀ starts from r²SCAN without rVV10, whose gap on this structure is 3.45 eV.", "On 128 k-points, with the screening and the empty bands cut off at 100 eV, G₀W₀'s gap is an unconverged 4.71 eV. Extrapolating the mesh, from 32 and 128 points, changes that by 0.00 eV. Extrapolating the basis, by runs with harder PAW files and cutoffs of up to 400 eV on a coarser mesh, and by a remainder that is fitted to higher cutoffs in small cells, changes it by +0.14 eV. An edge lies between the mesh's points, where the correction is interpolated. The numerical error is about ±0.06 eV, mostly from the basis."]}, "run_times": {"this_property": ["G₀W₀@r²SCAN quasiparticle energies with their ground state, 6 runs (3 atoms): from 6 s (4 k-points, 213 bands, 100 eV screening cutoff) to 37 s (4 k-points, 1,595 bands, 400 eV screening cutoff) on 4 vCPUs (Intel Xeon), summing to 1.8 min.", "r²SCAN+rVV10 single point with band energies, 2 runs (3 atoms, 108 k-points): 5 s (bands at 16 k-points) and 5 s (bands at 1 k-point) on 4 vCPUs (Intel Xeon).", "r²SCAN single point, 2 runs (3 atoms): 5 s (108 k-points) and 6 s (500 k-points) on 4 vCPUs (AMD EPYC).", "r²SCAN single point with band energies, 3 runs (3 atoms, 108 k-points): from 4 s (bands at 35 k-points) to 6 s (bands at 89 k-points) on 4 vCPUs (AMD EPYC), summing to 15 s.", "r²SCAN+SOC single point with band energies (3 atoms, 108 k-points, with a search for the band edges over many further k-points): 11 s on 4 vCPUs (Intel Xeon).", "r²SCAN single point with band energies (3 atoms, 108 k-points, bands at 1 k-point): 5 s on 4 vCPUs (Intel Xeon).", "Together these used 11 vCPU-minutes."]}}